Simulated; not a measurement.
{"formula": "CdGaBrCl4", "space_group": "C2/m", "property": "relaxed structure and formation energy", "method": {"name": "r²SCAN+rVV10", "program": "dft", "known_error": "On crystals of molecules or chains in our tests, it missed measured formation enthalpies by 0.07 eV per atom and volumes by 3% on average. Its competing phases and elements may have used any of our builds. Put on one zero, their energies agreed within 0.13 meV per atom in nine of ten, but about one magnetic run in fifty ended in another state."}, "notes": ["A learned potential took the relaxation's first steps, and DFT finished it. No distortion of lower symmetry was looked for, except any that an order of spins or orbitals brings, so the crystal may be unstable against one.", "The hull is built from a list of measured and predicted phases of these elements, in the same method. Most of those were relaxed by a learned potential and then loosely by DFT, which in a few left the potential's cell as it was.", "A label such as Cl1 counts that element's sites, in the structure's order.", "Our list of phases has no other structure of this formula, so none was compared.", "The gap of a halide in r²SCAN+rVV10 is typically 25 to 35% too narrow, by our tests."], "values": {"formation_energy_eV_per_atom": -1.235, "energy_above_hull_meV_per_atom": 94, "cohesive_energy_eV_per_atom": 2.82, "band_gap_eV": 3.43, "gap_is_direct": false, "least_direct_gap_eV": 3.52, "density_g_per_cm3": 2.83, "volume_Å3_per_atom": 33.9, "magnetic_order": "none", "dimensions_of_bonding": 1, "is_polar": false, "nearest_neighbours_Å": {"Ga–Cl": 2.12, "Cd–Cl": 2.52, "Cd–Br": 2.6}, "neighbours": {"Cd": "2 Cl at 2.52 Å and 2 Br at 2.60 and 2.62 Å [CdCl₂Br₂ tetrahedron, angles 96 to 118°]", "Ga": "4 Cl (1 at 2.12, 1 at 2.13 and 2 at 2.27 Å) [GaCl₄ tetrahedron, angles 99 to 120°]", "Br": "2 Cd at 2.60 and 2.62 Å (81° apart)", "Cl1": "1 Ga at 2.12 Å", "Cl2": "1 Ga at 2.13 Å", "Cl3": "1 Ga at 2.27 Å and 1 Cd at 2.52 Å (Ga–Cl–Cd 112°)"}, "shortest_distances_of_other_pairs_Å": {"Cd–Cd": 3.39, "Cd–Ga": 3.98}, "lowest_mixture_of_other_formulas": [{"formula": "CdGa2Cl8", "space_group": "Pc", "share_of_atoms": 0.786, "formation_energy_eV_per_atom": -1.405, "structure_is_from": "the Materials Project"}, {"formula": "CdBr2", "space_group": "P6_3mc", "share_of_atoms": 0.214, "formation_energy_eV_per_atom": -1.048, "structure_is_from": "the Materials Project"}], "energy_above_that_mixture_meV_per_atom": 94}, "structure": {"cell": {"a": 14.489, "b": 7.182, "c": 9.155, "beta": 94.97}, "sites": [["Cd", "4i", 0.1052, 0, 0.0966], ["Ga", "4i", 0.3615, 0, 0.7192], ["Br", "4i", 0.0597, 0, 0.8131], ["Cl", "4i", 0.3287, 0, 0.4892], ["Cl", "4i", 0.5027, 0, 0.8051], ["Cl", "8j", 0.2138, 0.2606, 0.1812]], "relaxed_in": "r²SCAN+rVV10", "before_relaxation": {"source": "a calculated one from the Alexandria database", "space_group": "C2/m", "cell": {"a": 15.626, "b": 7.274, "c": 9.764, "beta": 96.59}, "sites": [["Cd", "4i", 0.0991, 0, 0.1054], ["Ga", "4i", 0.3653, 0, 0.7169], ["Br", "4i", 0.0599, 0, 0.8319], ["Cl", "4i", 0.3309, 0, 0.5004], ["Cl", "4i", 0.499, 0, 0.8011], ["Cl", "8j", 0.2024, 0.2605, 0.1843]]}}, "notes_on_the_results": {"notes": ["Through its 2 Br and 2 Cl, Cd shares an edge with 1 Cd, and corners with 2 Ga. Through its 4 Cl, Ga shares corners with 2 Cd.", "The strongest bonds, judged by their lengths, form chains, and the shortest contact between those is Cl–Cl at 3.57 Å.", "The formation energy is relative to hcp Cd, α-Ga, solid Br₂ and Cl₂ molecules.", "No moments survive from a start with parallel spins.", "The band gap is indirect, from the zone-boundary point k = (1, 0, 0) to Γ. The least direct gap lies at Γ. Here k is in the reciprocal axes of the conventional cell."]}, "run_times": {"relaxation_and_ground_state": ["The learned potential PET-MAD, first guess at the structure, which DFT may not use (14 atoms): 14 s on 4 vCPUs (AMD EPYC).", "r²SCAN+rVV10 single point (14 atoms, 24 k-points, spin-polarised): 8 s on 16 vCPUs (Intel Xeon).", "r²SCAN+rVV10 relaxation, 2 runs (14 atoms): 15 s (96 k-points, 2 steps) and 25 s (24 k-points, 9 steps) on 16 vCPUs (Intel Xeon).", "r²SCAN+rVV10 single point with band energies, 2 runs (14 atoms, 24 k-points): 11 s (bands at 27 k-points) and 14 s (bands at 64 k-points) on 16 vCPUs (Intel Xeon).", "Together these used 20 vCPU-minutes."]}}